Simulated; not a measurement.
{"formula": "NbS3", "space_group": "P2_1/c", "property": "point defect", "of": {"defect": "As on S's site", "site": ["S", "4e", 0.1328, 0.0729, 0.9184]}, "method": {"name": "r²SCAN+rVV10 supercell at one k-point, searched from several starting structures in PBEsol, corrected for its size, and set against HSE06's band edges", "program": "VASP 6.6.1, with our DFT code for the band edges and the permittivity, and pydefect 0.10.1 for the correction", "known_error": "Twenty-four acceptors' levels were 0.26 eV from measured ones on average, and mostly too deep; formation energies were 0.5 eV off for Schottky and Frenkel pairs, nearly all in halides, and a like calculation of neutral oxygen vacancies was 0.8 eV off."}, "caution": "Some of these results are doubtful; see the notes after them.", "values": {"host_band_gap_eV": 1.1, "stable_charges": [1, 0, -1], "transition_levels": [{"charges": "+1/0", "above_valence_band_eV": 0.56, "below_conduction_band_eV": 0.54}, {"charges": "0/-1", "above_valence_band_eV": 0.98, "below_conduction_band_eV": 0.12}], "formation_energy_with_fermi_level_at_valence_band_top_eV": {"+1": 0.26, "0": 0.82, "-1": 1.8}, "formation_energy_with_fermi_level_in_mid_gap_eV": 0.81, "growth_for_these_energies": {"favours_the_defect": "most", "chemical_potentials_from_elements_at_0_K_eV": {"As": -0.23, "S": -0.13}, "in_equilibrium_with": ["solid NbS₂ from the Materials Project", "solid As₂S₃ from the Materials Project"]}, "unpaired_electrons": {"+1": 0, "0": 1, "-1": 0}}, "structure": {"cell": {"a": 6.755, "b": 4.995, "c": 18.222, "beta": 90.07}, "sites": [["Nb", "4e", 0.0973, 0.1346, 0.1723], ["Nb", "4e", 0.3508, 0.6351, 0.3231], ["S", "4e", 0.1144, 0.6348, 0.2184], ["S", "4e", 0.1328, 0.0729, 0.9184], ["S", "4e", 0.1324, 0.6701, 0.9219], ["S", "4e", 0.3661, 0.135, 0.272], ["S", "4e", 0.3763, 0.1646, 0.5928], ["S", "4e", 0.3772, 0.5673, 0.5937]], "relaxed_in": "r²SCAN+rVV10", "starting_structure": "a calculated one from the Open Quantum Materials Database"}, "ground_state": {"method": "r²SCAN+rVV10", "program": "our DFT code", "energy_above_hull_meV_per_atom": 21, "magnetic_order": "none"}, "notes_on_the_results": {"notes": ["Charges from +1 to −1 were calculated, in a supercell of 128 atoms whose images lie 12.1 Å apart. There, at one mean-value k-point, away from Γ, VASP relaxed ten defect structures with PBEsol, and then, with r²SCAN+rVV10, the best at each charge that the defect held. A relaxation stops, often at its first step in the second functional, once it is predicted to gain under 4 meV more in the first or 8 meV in the second, and that gain is counted. One that runs out of steps may have up to 50 meV left. The size correction (after Kumagai and Oba) uses a static permittivity of 6.5 to 13.2 by axis. Of three sites it is on the one that is lowest at a charge of −1, by 0.06 and 0.82 eV in PBEsol. Its other charges were started only there, and on another site its levels may differ. Of the six sites that S has, only three were calculated.", "Aligned by the mean electrostatic potential, HSE06's valence-band top lies 0.36 eV below r²SCAN+rVV10's, and its conduction-band bottom 0.28 eV above r²SCAN+rVV10's, whose gap is 0.46 eV with the supercell's settings. Unless it is said below, a deep level stays put while those edges move, so its depth changes by that edge's shift.", "At a charge of −1, it has 1 S at 2.19 Å and 2 Nb at 2.61 Å, where S had 1 S at 2.01 Å and 2 Nb at 2.50 Å. At a charge of 0, with one unpaired electron and 74% of the atoms' spin on two Nb, it has 1 S at 2.20 Å and 2 Nb at 2.61 Å, where S had 1 S at 2.01 Å and 2 Nb at 2.50 Å. At a charge of +1, it has 1 S at 2.20 Å and 2 Nb at 2.61 to 2.65 Å, where S had 1 S at 2.01 Å and 2 Nb at 2.50 Å.", "The level (0/−1) lies inside r²SCAN's own conduction band, and would leave the gap if it moved with that edge to HSE06's. Only the nearest neighbours are listed, so longer bonds may be left out.", "The remaining notes are on the crystal's structure and ground state.", "The crystal lies 21 meV per atom above another structure of this formula, one from the Materials Project in space group P2_1/m.", "In r²SCAN+rVV10, a gap as narrow as this crystal's is often half the real one, or less."]}, "run_times": {"this_property": ["Our DFT code, r²SCAN single point (32 atoms, 16 k-points): 17 s on 4 vCPUs (AMD EPYC).", "Our DFT code, r²SCAN single point (32 atoms, 60 k-points): 17 s on 16 vCPUs (AMD EPYC).", "Our DFT code, r²SCAN single point with band energies, 3 runs (32 atoms, 40 k-points): from 16 s (bands at 9 k-points) to 35 s (bands at 97 k-points) on 16 vCPUs (AMD EPYC), summing to 74 s.", "Our DFT code, HSE06 single point with band energies (32 atoms, 24 k-points, bands at 2 k-points): 5.5 min on 32 vCPUs (AMD EPYC).", "Our DFT code, r²SCAN single point with band energies (32 atoms, 36 k-points, bands at 4 k-points): 10 s on 16 vCPUs (AMD EPYC).", "Our DFT code, r²SCAN DFPT Γ-point phonons, permittivity and Born charges with their ground state (32 atoms, 60 k-points, further k-points of its own for the field's response): 9.7 min on 16 vCPUs (AMD EPYC).", "pydefect, finite-size charge corrections, 10 runs: 2 to 4 s each on 4 vCPUs, summing to 24 s.", "Its runs, timed or not, include those on the perfect crystal, and any on an element, but not those behind its hull of competing phases."]}}